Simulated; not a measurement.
{"formula": "K2Tl2CdCl6", "space_group": "C2/m", "property": "Bader charges", "method": {"name": "r²SCAN+rVV10, with Bader's analysis of the density", "program": "our DFT code", "known_error": "In our tests on over 100 crystals, our DFT code's and VASP's mean charges of an element differed by 0.01 e in the median, and by about 0.3 e at most, in perchlorates, where our DFT code's match a calculation with all the electrons."}, "notes": ["A Bader charge is not an oxidation state: in a salt it's usually smaller, and in an alloy it also counts how the atoms share the space.", "Our own script averages the atoms' charges, and gives any maximum of the density on a bond between two like atoms of a non-metal or metalloid to those atoms.", "The values leave out spin–orbit coupling.", "The remaining notes are on the crystal's structure and ground state.", "Without spin–orbit coupling, the gap in r²SCAN+rVV10 of a halide of Tl or Pb is typically about 10% too narrow.", "With spin–orbit coupling a gap in r²SCAN+rVV10 is usually too narrow, so it needn't be nearer the real one than the gap without."], "values": {"mean_charges_e": {"K": 0.85, "Tl": 0.74, "Cd": 1.22, "Cl": -0.73}, "mean_basin_volumes_Å3": {"K": 21.0, "Tl": 32.7, "Cd": 16.1, "Cl": 33.2}}, "structure": {"cell": {"a": 7.691, "b": 12.502, "c": 7.48, "beta": 108.8}, "sites": [["K", "4g", 0, 0.3416, 0], ["Tl", "4h", 0, 0.1827, 0.5], ["Cd", "2a", 0, 0, 0], ["Cl", "4i", 0.2024, 0, 0.7682], ["Cl", "8j", 0.2159, 0.1482, 0.2119]], "relaxed_in": "r²SCAN+rVV10", "starting_structure": "a calculated one from the Alexandria database"}, "ground_state": {"method": "r²SCAN+rVV10", "program": "our DFT code", "energy_above_hull_meV_per_atom": 49, "magnetic_order": "none"}, "notes_on_the_results": {"notes": ["The basins leave out 5% of the cell, where the density is under 0.001 electrons per bohr³."]}, "run_times": {"this_property": ["Our DFT code, r²SCAN+rVV10 single point with Bader charges (11 atoms, 5×5×5 k-mesh): 11 s on 16 vCPUs (Intel Xeon)."]}}